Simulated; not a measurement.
{"formula": "Rb4Ca3Cl10", "space_group": "I4/mmm", "property": "relaxed structure and formation energy", "method": {"name": "r²SCAN+rVV10", "program": "dft"}, "notes": ["A learned potential took the relaxation's first steps, and DFT finished it. No distortion of lower symmetry was looked for, except any that an order of spins or orbitals brings, so the crystal may be unstable against one.", "The hull is built from a list of measured and predicted phases of these elements, in the same method. Most of those were relaxed by a learned potential and then loosely by DFT, which in a few left the potential's cell as it was.", "A label such as Rb1 counts that element's sites, in the structure's order.", "The formation energy is relative to bcc Rb, fcc Ca and Cl₂ molecules.", "Our list of phases has no other structure of this formula, so none was compared.", "The gap of a halide in r²SCAN+rVV10 is typically 25 to 35% too narrow, by our tests."], "structure": {"cell": {"a": 5.316, "c": 37.478}, "sites": [["Rb", "4e", 0, 0, 0.2992], ["Rb", "4e", 0, 0, 0.4307], ["Ca", "2a", 0, 0, 0], ["Ca", "4e", 0, 0, 0.1432], ["Cl", "4c", 0, 0.5, 0], ["Cl", "4e", 0, 0, 0.0712], ["Cl", "4e", 0, 0, 0.2142], ["Cl", "8g", 0, 0.5, 0.1398]], "relaxed_in": "r²SCAN+rVV10", "before_relaxation": {"source": "a calculated one from the Alexandria database", "space_group": "I4/mmm", "cell": {"a": 5.421, "c": 38.179}, "sites": [["Rb", "4e", 0, 0, 0.2983], ["Rb", "4e", 0, 0, 0.431], ["Ca", "2a", 0, 0, 0], ["Ca", "4e", 0, 0, 0.1431], ["Cl", "4c", 0, 0.5, 0], ["Cl", "4e", 0, 0, 0.0711], ["Cl", "4e", 0, 0, 0.2134], ["Cl", "8g", 0, 0.5, 0.1405]]}}, "values": {"formation_energy_eV_per_atom": -2.584, "energy_above_hull_meV_per_atom": 21, "cohesive_energy_eV_per_atom": 3.94, "band_gap_eV": 5.62, "gap_is_direct": false, "least_direct_gap_eV": 5.81, "density_g_per_cm3": 2.56, "volume_Å3_per_atom": 31.15, "magnetic_order": "none", "dimensions_of_bonding": 3, "is_polar": false, "nearest_neighbours_Å": {"Ca–Cl": 2.66, "Rb–Cl": 3.19}, "neighbours": {"Rb1": "9 Cl (1 at 3.19, 4 at 3.50 and 4 at 3.79 Å)", "Rb2": "12 Cl (4 at 3.72, 4 at 3.75 and 4 at 3.76 Å) [RbCl₁₂ cuboctahedron]", "Ca1 and Ca2": "6 Cl at 2.66 to 2.70 Å [CaCl₆ octahedron]", "Cl1, Cl2 and Cl4": "2 Ca at 2.66 to 2.70 Å (175 to 180° apart) and 4 Rb at 3.50 to 3.76 Å", "Cl3": "1 Ca at 2.66 Å and 5 Rb (1 at 3.19 and 4 at 3.79 Å)"}, "lowest_mixture_of_other_formulas": [{"formula": "RbCaCl3", "space_group": "Pnma", "share_of_atoms": 0.784, "formation_energy_eV_per_atom": -2.646, "structure_is_from": "Alexandria"}, {"formula": "Rb4CaCl6", "space_group": "R-3c", "share_of_atoms": 0.216, "formation_energy_eV_per_atom": -2.455, "structure_is_from": "Alexandria"}], "energy_above_that_mixture_meV_per_atom": 21}, "notes_on_the_results": {"notes": ["Through its 6 Cl, Ca1 shares corners with 6 Ca (Ca–Cl–Ca 180°). Through its 6 Cl, Ca2 shares corners with 5 Ca (Ca–Cl–Ca 175 to 180°). That count leaves out Rb.", "The relaxed crystal is itself among the listed phases, one from Alexandria.", "No moments survive from a start with parallel spins.", "The band gap is indirect, from the zone-boundary point k = (0.5, 0.5, 0) to Γ. The least direct gap lies at Γ. Here k is in the reciprocal axes of the conventional cell."], "on_the_method": {"known_error": "On compounds with a large volume per atom in our tests, it missed measured formation enthalpies by 0.06 eV per atom and volumes by 1.7% on average. Its competing phases and elements may have used any of our builds. Put on one zero, their energies agreed within 0.13 meV per atom in nine of ten, but about one magnetic run in fifty ended in another state."}}, "run_times": {"relaxation_and_ground_state": ["The learned potential PET-MAD, first guess at the structure, which DFT may not use (17 atoms): 13 s on 4 vCPUs (AMD EPYC).", "r²SCAN+rVV10 single point (17 atoms, 25 k-points, spin-polarised): 18 s on 4 vCPUs (AMD EPYC).", "r²SCAN+rVV10 relaxation, 2 runs (17 atoms): 8 s (25 k-points, 5 steps) and 8 s (81 k-points, 2 steps) on 16 vCPUs (AMD EPYC).", "r²SCAN+rVV10 single point with band energies (17 atoms, 25 k-points, bands at 30 k-points): 8 s on 16 vCPUs (AMD EPYC).", "r²SCAN+rVV10 single point with band energies (17 atoms, 25 k-points, bands at 12 k-points): 11 s on 4 vCPUs (AMD EPYC).", "Together these used 9.2 vCPU-minutes."]}}